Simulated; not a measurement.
{"formula": "C3H10BaNO9P3", "space_group": "P-1", "property": "spin–orbit splittings at the band edges", "method": {"name": "r²SCAN with spin–orbit coupling", "program": "dft", "known_error": "In our tests on 11 semiconductors with no atom heavier than tellurium, r²SCAN's split-off energies were typically 5% under the measured ones (in Carrier and Wei, arXiv:cond-mat/0403409), while its gaps are usually too narrow, and its spin splittings have had only one test against measurement (Sakano et al., arXiv:1205.3005)."}, "notes": ["The bands, and so the gap, were made self-consistent with spin–orbit coupling, with no atom moved.", "The crystal has an inversion, which with time reversal keeps every level twofold, so no band's spins are split.", "Coordinates of k are in the reciprocal axes of the conventional cell.", "The remaining notes are on the crystal's structure and ground state.", "The gap in r²SCAN+rVV10 is typically 20 to 30% too narrow, by our tests."], "values": {"r²SCAN_gap_without_the_coupling_eV": 6.51, "r²SCAN_gap_with_the_coupling_eV": 6.51, "valence_top_at": "zone-boundary point k = (0, 0.5, −0.5)", "conduction_bottom_at": "Γ", "valence_spin_splitting_meV": 0, "valence_spin_splitting_coefficient_α_eV_Å": 0, "conduction_spin_splitting_meV": 0, "conduction_spin_splitting_coefficient_α_eV_Å": 0}, "structure": {"cell": {"a": 7.608, "b": 8.37, "c": 9.108, "alpha": 101.88, "beta": 96.12, "gamma": 107.34}, "sites": [["Ba", "2i", 0.1053, 0.2756, 0.4435], ["C", "2i", 0.0834, 0.7164, 0.1298], ["C", "2i", 0.3546, 0.6646, 0.0233], ["C", "2i", 0.4055, 0.8411, 0.2915], ["P", "2i", 0.0161, 0.1102, 0.8154], ["P", "2i", 0.2922, 0.6646, 0.8233], ["P", "2i", 0.3736, 0.6849, 0.4077], ["O", "2i", 0.0675, 0.0963, 0.6602], ["O", "2i", 0.1079, 0.6937, 0.8001], ["O", "2i", 0.1312, 0.0514, 0.1705], ["O", "2i", 0.186, 0.6486, 0.4557], ["O", "2i", 0.1985, 0.1665, 0.9389], ["O", "2i", 0.3059, 0.4972, 0.7307], ["O", "2i", 0.3734, 0.5089, 0.304], ["O", "2i", 0.4592, 0.8231, 0.8067], ["O", "2i", 0.4555, 0.2362, 0.4673], ["N", "2i", 0.2908, 0.787, 0.1337], ["H", "2i", 0.0221, 0.6531, 0.0107], ["H", "2i", 0.0577, 0.6237, 0.1999], ["H", "2i", 0.1741, 0.1255, 0.0351], ["H", "2i", 0.2926, 0.5354, 0.039], ["H", "2i", 0.314, 0.9011, 0.1005], ["H", "2i", 0.3741, 0.9523, 0.3545], ["H", "2i", 0.4476, 0.1152, 0.7207], ["H", "2i", 0.4979, 0.8006, 0.7043], ["H", "2i", 0.5043, 0.5044, 0.2871], ["H", "2i", 0.5066, 0.7022, 0.0529]], "relaxed_in": "r²SCAN+rVV10", "starting_structure": "a measured one from the Crystallography Open Database"}, "ground_state": {"method": "r²SCAN+rVV10", "program": "dft", "energy_above_hull_meV_per_atom": 116, "magnetic_order": "none"}, "notes_on_the_results": {"notes": ["Without the coupling, neither edge is a threefold level that lies clear of the other bands, so no split-off energy is given."]}, "run_times": {"this_property": ["r²SCAN single point, 2 runs (54 atoms): 9 s (18 k-points) and 28 s (80 k-points) on 16 vCPUs (AMD EPYC).", "r²SCAN single point with band energies, 2 runs (54 atoms, 18 k-points): 14 s (bands at 37 k-points) and 29 s (bands at 106 k-points) on 16 vCPUs (AMD EPYC).", "r²SCAN+SOC single point with band energies (54 atoms, 18 k-points, with a search for the band edges over many further k-points): 32 s on 16 vCPUs (AMD EPYC).", "Together these used 30 vCPU-minutes."]}}